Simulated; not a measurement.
{"formula": "Hg3BeTe4", "space_group": "P-43m", "property": "second-order optical susceptibility", "method": {"name": "r²SCAN perturbation theory to third order, for the electrons at low frequency with the ions held, on the structure from r²SCAN+rVV10", "program": "The DFT code, with our own scripts for the figures over directions", "known_error": "The error of these figures isn't known, since our tests against measurement counted no such run."}, "notes": ["The response has local fields but no excitons, and keeps r²SCAN's own gap, which is about 0.5 eV on its k-mesh, though a mesh can miss the band edges.", "A direction in square brackets is a lattice vector's.", "If spin–orbit coupling, which this response leaves out, makes the real gap narrower than r²SCAN's is without it, the electrons' response is probably larger, and if it closes or inverts the gap these values don't hold.", "The remaining notes are on the crystal's structure and ground state.", "The ground state's two gaps alone don't show whether spin–orbit coupling has inverted the bands.", "Without spin–orbit coupling, a narrow gap in r²SCAN+rVV10 of a compound of Sb, Te, Hg or Tl can be too wide as well as too narrow.", "With spin–orbit coupling a gap in r²SCAN+rVV10 is usually too narrow, unless the bands are inverted, so it needn't be nearer the real one than the gap without."], "caution": "Some of these results are doubtful; see the notes after them.", "structure": {"cell": {"a": 6.295}, "sites": [["Hg", "3c", 0, 0.5, 0.5], ["Be", "1a", 0, 0, 0], ["Te", "4e", 0.227, 0.227, 0.227]], "relaxed_in": "r²SCAN+rVV10", "starting_structure": "a calculated one, made by putting other elements into a structure from the Materials Project or the Crystallography Open Database and relaxing it with the learned potential PET-OMat"}, "values": {"powder_d_pm_per_V": null, "largest_d_with_pump_and_harmonic_polarised_alike_pm_per_V": null}, "ground_state": {"method": "r²SCAN+rVV10", "program": "dft", "energy_above_hull_meV_per_atom": 28, "magnetic_order": "none"}, "notes_on_the_results": {"notes": ["This run failed a check, so its figures are only in these notes, as calculated, and aren't given as values. In r²SCAN+rVV10 the least direct gap is only 0.52 eV, under our limit of 0.7 eV, below which a response of third order depends strongly on the gap, and may not be converged.", "d = χ⁽²⁾/2 in pm/V, with x, y and z along a, b and c: d₁₄ = +243, and symmetry gives the rest.", "Kurtz and Perry's root mean square over orientations, as for a powder, is 206 pm/V. With the pump and its harmonic polarised alike, d reaches 281 pm/V, along [111].", "The electrons' refractive index at low frequency is 3.400. Miller's ratio, the powder's d over the cube of the mean susceptibility of 10.6, is 0.175 pm/V. The run bounds its own numerical error at 0.10 pm/V in an entry of d."]}, "run_times": {"this_property": ["r²SCAN DFPT Raman tensors and χ⁽²⁾ with their ground state (8 atoms, 4×4×4 k-mesh, 9×9×9 k-mesh for the density and further k-points of its own for the field's response): 3.6 min on 16 vCPUs (AMD EPYC)."]}}